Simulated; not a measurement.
{"formula": "Mn3SBr7", "space_group": "P3", "property": "refractive index and optical absorption", "method": {"name": "r²SCAN+U+rVV10 by independent particles, moved to HSE06's gap, without excitons, local fields, phonons or spin–orbit coupling", "program": "dft", "known_error": "We have no test on magnets, and in our tests on 54 other crystals with direct gaps over 1.2 eV, it missed the refractive index measured below the gap by 3% on average."}, "notes": ["HSE06 can hold up moments and open a false gap in a compound that is really a metal, as many with one d electron or a mixed valence are.", "The onsets share the error of HSE06's gap. In our tests on 44 magnetic insulators of 3d metals, HSE06 missed the measured gap, mostly an edge of absorption, by 0.7 eV on average, and was usually too wide.", "The remaining notes are on the crystal's structure and ground state.", "In our tests on five chlorides and bromides, the gap in r²SCAN with a U was up to 1.5 eV too narrow.", "r²SCAN+U+rVV10 can choose the wrong magnetic order, or give one to a crystal that really has none."], "caution": "Some of these results are doubtful; see the notes after them.", "values": {"refractive_index_at_long_wavelengths": 3.17, "electronic_permittivity": 10.0, "refractive_index_at_589_nm": 1.2, "refractive_index_at_589_nm_by_polarisation": {"across c": 1.18, "along c": 1.24}, "birefringence_at_long_wavelengths": 0.076, "birefringence_at_589_nm": 0.064, "abbe_number": null, "onset_of_direct_absorption_at_1_per_μm_eV": 1.08, "onset_above_band_gap_eV": 0.27, "onset_of_direct_absorption_at_10_per_μm_eV": 1.14, "direct_absorption_at_589_nm_per_μm": 30, "efficiency_of_an_ideal_solar_cell_0.5_μm_thick_by_direct_absorption_percent": 21.5}, "structure": {"cell": {"a": 7.402, "c": 5.942}, "sites": [["Mn", "3d", 0.1535, 0.3218, 0], ["S", "1a", 0, 0, 0.7958], ["Br", "1b", "1/3", "2/3", 0.2387], ["Br", "3d", 0.0028, 0.5345, 0.7541], ["Br", "3d", 0.3293, 0.1448, 0.2605]], "relaxed_in": "r²SCAN+U+rVV10 (U = 1.7 eV on Mn)", "starting_structure": "a calculated one from the Alexandria database"}, "ground_state": {"method": "r²SCAN+U+rVV10", "program": "dft", "energy_above_hull_meV_per_atom": 180, "magnetic_order": "ferromagnetic"}, "notes_on_the_results": {"notes": ["Every transition is moved up by 0.65 eV, which makes the least direct gap 1.08 eV, as in HSE06. The band gap in HSE06 is 0.81 eV, and without phonons nothing is absorbed between the two.", "The transition across r²SCAN+U+rVV10's least direct gap, at Γ, is forbidden or nearly so: its Kane energy 2|p|²/m is under 0.01 eV. No transition at that point up to 3.0 eV higher has a mean Kane energy of 1 eV. But absorption is strong just above that gap, so the transition across the least direct gap doesn't describe the edge.", "Up to 8 eV, the mean ε₂, smoothed by 0.1 eV, has peaks of 18 at 1.4 eV, 4.3 at 2.9 eV and 3.6 at 5.2 eV.", "Light of 589 nm lies above the direct gap, so the index there is the real part of a complex one, which we haven't tested and which can change fast with the wavelength. The mean index rises by 0.1873 from 656 to 486 nm, for an Abbe number of 1.0, which doesn't count, since the crystal absorbs at or near those wavelengths.", "Sunlight (AM1.5G) offers 53.5 mA/cm² above the band gap of 0.81 eV, of which a film 500 nm thick on a mirror, with no reflection at its front, absorbs 44.4 by direct transitions. With only the radiative loss of a perfect absorber with that gap, a film's efficiency would be 21.5%. That is as uncertain as the absorption near the edge.", "The shift exceeds the gap that it corrects, so the strength of the absorption near the edge is uncertain. Where that absorption is strong, the index is uncertain too, even at long wavelengths. In a magnet one shift for all transitions is crude, and those within an ion's own shell, which colour many such crystals, are missing. Local fields would lower the index and the absorption most for light polarised perpendicular to its layers. In our tests on four layered semiconductors, that index less the one within the layers was 0.2 to 0.6 too high, so a large birefringence may be half the real one, and a small one many times too small or of the wrong sign."]}, "run_times": {"this_property": ["HSE06 single point with band energies, 2 runs (11 atoms, 36 k-points, bands at 8 k-points, spin-polarised): 89 to 96 s each on 16 vCPUs (Intel Xeon).", "PBEsol+U single point, 2 runs (11 atoms, 9 k-points, spin-polarised): 6 to 7 s each on 4 vCPUs (Intel Xeon).", "PBEsol+U search for the lowest filling of the orbitals (11 atoms, 9 k-points, spin-polarised, light settings): 7 s on 4 vCPUs (Intel Xeon).", "r²SCAN+U+rVV10 single point with independent-particle optics (11 atoms, 200 k-points, 123 bands, k·p interpolation between the k-points, spin-polarised): 75 s on 16 vCPUs (Intel Xeon).", "r²SCAN+U+rVV10 single point with independent-particle optics (11 atoms, 200 k-points, 1 k-point for the optics, 30 empty bands, spin-polarised): 80 s on 16 vCPUs (Intel Xeon).", "Together these used 92 vCPU-minutes."]}}